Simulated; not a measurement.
{"formula": "WS2", "space_group": "P6_3/mmc", "property": "a dopant's or impurity's charge states, levels and formation energy", "of": {"defect": "Br on S's site"}, "series": ["Guests on S's site in WS2 (P6_3/mmc)", "Br on S's site in different crystals"], "results": {"r²SCAN+rVV10": {"method": {"name": "r²SCAN+rVV10 supercell at one k-point, searched from several starting structures in PBEsol, corrected for its size, and set against HSE06's band edges, with the energies of the states that are stable or nearly so from a larger supercell of 114 atoms at four k-points", "program": "VASP 6.6.1 for the supercells and the alignment of the band edges, and our DFT code for the host's permittivities, gap in HSE06 and competing phases, with our own scripts for the search, the relaxations and the size correction", "known_error": "As it's run here, 16 levels of single donors were 0.12 eV from measured ones on average, or 39% of their mean depth. It gave no value for 4 more, which may be the harder ones. The tests of the method as it's run here weren't blind: the calculation, and our rules for which values count, were refined after results on those cases had been seen, though nothing was fitted to them. With earlier builds and no larger supercell, a blind test missed our pass mark on 20 donors, whose depths were 0.15 eV from measured ones on average (75% of the mean depth). Formation energies were checked only for 8 interstitial 3d metals in Si, and were 0.43 eV (16%) from measured ones on average, and mostly too low.", "formation_energies": "They are VASP's, all raised by 0.02 eV, which is our DFT code's difference from it on single points at a charge of +1, each with its own elements. That is because VASP's PAW files here are lighter."}, "values": {"host_band_gap_in_HSE06_eV": 1.58, "stable_charges": [1, 0], "transition_levels": [{"charges": "+1/0", "above_valence_band_eV": 1.18, "below_conduction_band_eV": 0.4}], "formation_energy_with_fermi_level_at_valence_band_top_eV": {"+1": 0.82, "0": 2.0, "-1": 3.64}, "formation_energy_with_fermi_level_in_mid_gap_eV": 1.61, "growth_for_these_energies": {"favours_the_defect": "most", "chemical_potentials_from_elements_at_0_K_eV": {"Br": -1.08, "S": -1.37}, "in_equilibrium_with": ["Br₂ gas at 1000 K and 1 bar", "elemental W"]}, "unpaired_electrons": {"+1": 0, "0": 1}}, "bader_charges": {"method": "Bader's partition of r²SCAN+rVV10's density in our DFT code, on VASP's structures and spins, in units of e. They are usually much smaller than formal charges.", "by_the_cell's_charge": {"+1": {"guest": -0.36, "atom_that_it_replaces": -0.73, "nearest_neighbours": [{"element": "W", "count": 3, "mean_charge": 1.43, "in_the_perfect_crystal": 1.46}]}, "0": {"guest": -0.41, "atom_that_it_replaces": -0.73, "nearest_neighbours": [{"element": "W", "count": 3, "mean_charge": 1.39, "in_the_perfect_crystal": 1.46}, {"element": "S", "count": 2, "mean_charge": -0.73, "in_the_perfect_crystal": -0.73}]}}}, "second_code": {"method": "Our DFT code repeated the stable states in r²SCAN+rVV10 as single points on VASP's structures and spins, with its own PAW files and its own energies of the elements. It then searched each for a lower electronic state, with the spin free and the atoms held. The structures, the band edges, any change in a larger supercell and any hydrogen-like estimate are taken from the first calculation, so those aren't checked.", "levels_above_valence_band": {"(+1/0)": {"VASP_eV": 1.18, "dft_eV": 1.17, "difference_as_percent_of_the_gap": -0.5}}, "formation_energy_from_the_elements_in_mid_gap": {"VASP_eV": 1.89, "dft_eV": 1.9, "difference_as_percent": 1.0}, "search_by_charge": {"+1": "It found no state more than 0.05 eV lower.", "0": "It found no state more than 0.05 eV lower."}}, "g0w0": {"method": "Our DFT code ran G₀W₀ from r²SCAN, without spin–orbit coupling, on the host's own cell, with a k-mesh of 5×5×2, and on the defect's closed shells, with the supercell's 54 sites and one k-point. A closed shell's quasiparticle gives the level with the atoms held, and our own code corrects that for the cell's size, taking its charge as a point. It also adds the change that treating the layers as dielectric slabs makes to r²SCAN+rVV10's level in that cell. VASP's energy of the relaxation that follows is added where an electron leaves, and subtracted where one arrives. A level that takes several electrons at once is the mean of its steps. These levels weren't converged in the cell's size or checked against measurements, and a d or f level can depend strongly on the functional from which G₀W₀ starts.", "host's_gap_eV": 1.58, "levels": {"(+1/0)": {"r²SCAN+rVV10's_level_as_percent_of_HSE06's_gap": 75, "G₀W₀'s_level_above_its_valence_band_eV": 1.17, "as_percent_of_its_gap": 74, "steps": [{"from_charge": 1, "to_charge": 0, "G₀W₀'s_level_with_the_atoms_held_eV": 1.31, "r²SCAN+rVV10's_relaxation_energy_eV": 0.12, "change_in_a_larger_supercell_eV": -0.01}]}}}}, "HSE06": {"method": {"name": "HSE06 supercell at one k-point, with the atoms relaxed from where r²SCAN+rVV10 left them after a search in PBEsol, and corrected for its size, with r²SCAN+rVV10's changes of energy in a larger supercell of 114 atoms at four k-points", "program": "Our DFT code, after the semilocal runs in VASP 6.6.1, with our own scripts for the search, the relaxations and the size correction", "known_error": "As it's run here, 19 levels of single donors were 0.10 eV from measured ones on average, or 32% of their mean depth. It gave no value for 1 more, which may be the harder ones. The tests of the method as it's run here weren't blind: the calculation, and our rules for which values count, were refined after results on those cases had been seen, though nothing was fitted to them. With an earlier build of VASP, no larger supercell and the atoms held, a blind test missed our pass mark on 20 donors, whose depths were 0.13 eV from measured ones on average (59% of the mean depth)."}, "values": {"host_band_gap_eV": 1.59, "stable_charges": [1, 0, -1], "transition_levels": [{"charges": "+1/0", "above_valence_band_eV": 1.12, "below_conduction_band_eV": 0.47}, {"charges": "0/-1", "above_valence_band_eV": 1.58, "below_conduction_band_eV": 0.01}]}}, "DD-RSH-CAM": {"method": {"name": "DD-RSH-CAM supercell at one k-point, with the atoms relaxed from where r²SCAN+rVV10 left them after a search in PBEsol, and also from where the other hybrid did, and corrected for its size, with r²SCAN+rVV10's changes of energy in a larger supercell of 114 atoms at four k-points", "program": "Our DFT code, after the semilocal runs in VASP 6.6.1, with our own scripts for the search, the relaxations and the size correction", "known_error": "As it's run here, 20 levels of single donors were 0.15 eV from measured ones on average, or 50% of their mean depth, and mostly too deep. The tests of the method as it's run here weren't blind: the calculation, and our rules for which values count, were refined after results on those cases had been seen, though nothing was fitted to them. With an earlier build of VASP, no larger supercell and the atoms held, a blind test missed our pass mark on 17 donors, whose depths were 0.19 eV from measured ones on average (79% of the mean depth)."}, "values": {"host_band_gap_eV": 1.62, "stable_charges": [1, 0], "transition_levels": [{"charges": "+1/0", "above_valence_band_eV": 1.15, "below_conduction_band_eV": 0.47}]}}}, "formation_energy_from_the_elements_in_mid_gap": {"about": "The guest comes from its element at 0 K, and any atom that it replaces returns to its own, so no compound limits their chemical potentials. The Fermi level is in the middle of HSE06's gap, and each method has its own lowest charge there. The elements have r²SCAN's structures and magnetic orders in each method, but for weak moments and moves worth under 0.05 eV, and any change that r²SCAN found in a larger supercell is added in each. Unless it's noted otherwise, the r²SCAN and rev-vdW-DF2 values are VASP's, shifted by our DFT code's difference from it on single points in r²SCAN. The HSE06 value comes from the same code and supercells as its levels, with no dispersion forces. The rev-vdW-DF2 value comes from single points in VASP on r²SCAN's structures and spins, at each charge within 0.5 eV of the lowest in r²SCAN. HSE06's and rev-vdW-DF2's formation energies haven't been checked against measurements.", "r²SCAN+rVV10": {"program": "VASP, shifted towards our DFT code", "charge": 1, "energy_eV": 1.9}, "HSE06": {"program": "our DFT code", "charge": 1, "energy_eV": 2.03, "by_charge_with_fermi_level_at_valence_band_top_eV": {"+1": 1.23, "0": 2.35, "−1": 3.93}}, "rev-vdW-DF2": {"program": "VASP, shifted towards our DFT code", "charge": 1, "energy_eV": 1.91}, "agreement": {"on_the_sign": "they agree", "spread_eV": 0.13, "spread_as_percent_of_the_mean_size": 7}}, "explaining_quantities": {"about": "These are for the first supercell, and the charges that came out stable, except those whose energy is only an estimate. Each functional relaxes from the last one's structure, and stops once it's predicted to gain under 8 meV more (16 in r²SCAN, after its first step), so distances may be a few hundredths of an Å off its own minimum, or still the last one's. One k-point can split bonds that should be equal, by as much as 6% for a soft centre in a narrow gap, and so a splitting of that size doesn't show a real distortion. A guest's move off its site may be false too. Orbitals are Kohn–Sham ones at the supercell's one k-point, which misses the band edges, and count from that functional's own valence-band top with no correction for the cell's charge, so they aren't transition levels. The nearest atoms needn't all be bonded.", "host_band_edges_on_r²SCAN+rVV10's_structure_with_the_mean_potentials_aligned": {"r²SCAN+rVV10": {"valence_band_top_eV": 0.0, "conduction_band_bottom_eV": 1.15}, "HSE06": {"valence_band_top_eV": -0.25, "conduction_band_bottom_eV": 1.33}}, "host_static_permittivity_in_r²SCAN_principal_values": [5.4, 13.3, 13.3], "r²SCAN+rVV10": {"moments_and_shares": "within VASP's atomic spheres", "nearest_atoms_of_the_replaced_atom_Å": {"W": [2.4, 2.41, 2.41]}, "by_charge": {"+1": {"no_atom_moved_in_this_functional": true, "nearest_atoms_Å": {"W": [2.57, 2.58, 2.58], "S": [3.2, 3.2, 3.2, 3.2, 3.2, 3.2]}, "guest_off_its_site_Å": 0.21, "largest_move_of_a_host_atom_Å": 0.05, "the_cell's_moment_μB": 0, "highest_filled_orbital": {"eV": -0.41, "percent_on_the_guest": 0}, "lowest_empty_orbital": {"eV": 1.0, "percent_on_the_guest": 8}}, "0": {"no_atom_moved_in_this_functional": true, "nearest_atoms_Å": {"W": [2.59, 2.59, 2.81], "S": [3.12, 3.13, 3.21, 3.21]}, "guest_off_its_site_Å": 0.31, "largest_move_of_a_host_atom_Å": 0.13, "the_cell's_moment_μB": 1, "moment_on_the_guest_μB": 0.07, "highest_filled_orbital": {"eV": 0.93, "percent_on_the_guest": 10}, "lowest_empty_orbital": {"eV": 1.37, "percent_on_the_guest": 6}}}}, "HSE06": {"moments_and_shares": "Hirshfeld's and Voronoi's, in our DFT code", "nearest_atoms_of_the_replaced_atom_Å": {"W": [2.39, 2.4, 2.4]}, "by_charge": {"+1": {"no_atom_moved_in_this_functional": true, "nearest_atoms_Å": {"W": [2.56, 2.57, 2.57], "S": [3.2, 3.2, 3.2, 3.2, 3.2]}, "guest_off_its_site_Å": 0.21, "largest_move_of_a_host_atom_Å": 0.05, "the_cell's_moment_μB": 0, "highest_filled_orbital": {"eV": -0.46, "percent_on_the_guest": 0}, "lowest_empty_orbital": {"eV": 1.43, "percent_on_the_guest": 9}}, "0": {"nearest_atoms_Å": {"W": [2.59, 2.59, 2.84], "S": [3.11, 3.12, 3.21, 3.22]}, "guest_off_its_site_Å": 0.33, "largest_move_of_a_host_atom_Å": 0.16, "the_cell's_moment_μB": 1, "moment_on_the_guest_μB": 0.12, "highest_filled_orbital": {"eV": 0.73, "percent_on_the_guest": 14}, "lowest_empty_orbital": {"eV": 1.84, "percent_on_the_guest": 7}}, "-1": {"nearest_atoms_Å": {"W": [2.61, 2.61, 3.14], "S": [3.01, 3.03, 3.21, 3.21, 3.24, 3.24]}, "guest_off_its_site_Å": 0.54, "largest_move_of_a_host_atom_Å": 0.24, "the_cell's_moment_μB": 0, "highest_filled_orbital": {"eV": 1.17, "percent_on_the_guest": 10}, "lowest_empty_orbital": {"eV": 1.99, "percent_on_the_guest": 1}}}}, "DD-RSH-CAM": {"moments_and_shares": "Hirshfeld's and Voronoi's, in our DFT code", "nearest_atoms_of_the_replaced_atom_Å": {"W": [2.39, 2.4, 2.4]}, "by_charge": {"+1": {"nearest_atoms_Å": {"W": [2.56, 2.57, 2.57], "S": [3.2, 3.2, 3.2, 3.2, 3.2, 3.2]}, "guest_off_its_site_Å": 0.22, "largest_move_of_a_host_atom_Å": 0.05, "the_cell's_moment_μB": 0, "highest_filled_orbital": {"eV": -0.45, "percent_on_the_guest": 0}, "lowest_empty_orbital": {"eV": 1.48, "percent_on_the_guest": 9}}, "0": {"nearest_atoms_Å": {"W": [2.59, 2.59, 2.84], "S": [3.11, 3.12, 3.21, 3.22]}, "guest_off_its_site_Å": 0.33, "largest_move_of_a_host_atom_Å": 0.15, "the_cell's_moment_μB": 1, "moment_on_the_guest_μB": 0.12, "highest_filled_orbital": {"eV": 0.75, "percent_on_the_guest": 14}, "lowest_empty_orbital": {"eV": 1.87, "percent_on_the_guest": 7}}}}}, "structure": {"host": {"relaxed_in": "r²SCAN+rVV10", "relaxed_by": "our DFT code", "cell": {"a": 3.17, "c": 12.494}, "sites": [["W", "2c", "1/3", "2/3", 0.25], ["S", "4f", "1/3", "2/3", 0.6249]], "starting_structure": "a measured one from the Crystallography Open Database"}, "defect_in_r²SCAN+rVV10": {"supercell_vectors_Å": [[9.511, 0.0, 0.0], [4.756, 8.237, 0.0], [0.0, 0.0, 12.494]], "the_16_nearest_atoms_from_the_guest_by_charge_Å": {"+1": [["W", -1.61, -0.93, 1.77], ["W", 1.62, -0.93, 1.77], ["W", 0.0, 1.87, 1.77], ["S", 3.19, 0.0, 0.22], ["S", 1.59, 2.76, 0.22], ["S", -3.19, 0.0, 0.22], ["S", -1.6, -2.76, 0.22], ["S", 1.6, -2.77, 0.22], ["S", -1.6, 2.77, 0.22], ["S", 0.0, 0.0, 3.28], ["S", -1.58, -0.91, -2.92], ["S", 0.0, 1.84, -2.92], ["S", 1.59, -0.92, -2.92], ["W", 0.01, -3.65, 1.78], ["W", -3.16, 1.83, 1.78], ["W", 3.17, 1.83, 1.79]], "0": [["W", -1.51, -0.98, 1.86], ["W", 0.09, 1.8, 1.86], ["W", 1.74, -1.01, 1.96], ["S", -1.51, 2.71, 0.31], ["S", -3.11, -0.07, 0.33], ["S", 1.7, 2.7, 0.32], ["S", -1.49, -2.83, 0.33], ["S", 3.26, -0.08, 0.35], ["S", 1.7, -2.81, 0.34], ["S", 0.09, 1.78, -2.84], ["S", -1.5, -0.97, -2.84], ["S", 0.09, -0.06, 3.38], ["S", 1.67, -0.97, -2.84], ["W", -3.06, 1.76, 1.89], ["W", 0.11, -3.71, 1.89], ["W", 3.27, 1.76, 1.9]]}}}, "notes": {"on all the methods": ["Charges from +1 to −1 were calculated, in a supercell of 54 atoms whose images lie 9.5 Å apart. There, at one mean-value k-point, away from Γ, VASP relaxed 22 defect structures with PBEsol, and then, with r²SCAN+rVV10, the best at each charge that the defect held. A relaxation stops, often at its first step in the second functional, once it is predicted to gain under 4 meV more in the first or 8 meV in the second (16 after its first step), and that gain is counted. One that runs out of steps may have up to 50 meV left. The size correction (after Kumagai and Oba) uses a static permittivity of 5.4 to 13.3 by axis. That correction takes the crystal as uniform, and served for the search's comparisons of sites, structures and spins in PBEsol and r²SCAN+rVV10, and for relaxation energies. For the formation energies and levels it was then replaced, in each functional and supercell, by a like correction for a Gaussian charge in a stack of dielectric slabs, one for each layer, with 0.8 Å of vacuum between them and the same overall permittivities. That includes a dipole across the nearest gap between layers, whose size was matched to the far atoms' potentials. None of the tests against measurements used the slabs. Of the structures in PBEsol, 12 began from random distortions, at charges of +1, 0 and −1. Where PBEsol left other forms near the best there, the lowest few were relaxed in r²SCAN+rVV10 too. That stage found no clearly lower state that is counted.", "Each layer's mean position in its plane was held, since in a supercell one defect can make whole layers slide, as it couldn't in a large crystal.", "Only the nearest neighbours are listed, so longer bonds may be left out.", "Every value leaves out spin–orbit coupling, which in r²SCAN+rVV10 narrows the host's gap by 0.05 eV (4%).", "The host was relaxed with its symmetry kept. On a coarser k-mesh that both codes took, VASP's gap with the supercell's PAW files differs from our DFT code's in HSE06 by +0.033 eV (+2.1%), and in DD-RSH-CAM by +0.042 eV (+2.6%). The conduction-band bottom is set by our DFT code's gap, so depths below it from VASP's cells would change by as much against VASP's own.", "DD-RSH-CAM's share of exact exchange comes from the electronic permittivity in r²SCAN, and wasn't made self-consistent. Fitted to the screening in the random-phase approximation on r²SCAN's bands, its inverse range is 1.40 Å⁻¹.", "The search can still miss a lower structure. In 91 settled defects of a random sample, twelve further random starting structures at each charge that they held lowered the least energy at some Fermi level by over 0.1 eV in 11, in r²SCAN's first supercell. The median of those falls was 0.4 eV (17% of the gap), and the largest 1.9 eV. Counting unstable charges too, 27 of 424 states fell by over 0.1 eV. This record's values include no such further random structures.", "To scale any error here, 0.1 eV is 6.3% of this crystal's gap in HSE06. The tests and other runs of ours that the methods' notes cite mostly used earlier builds of the programs."], "on r²SCAN+rVV10": ["Unless it is said below, a deep level stays put while those edges move, so its depth changes by that edge's shift.", "With r²SCAN+rVV10, VASP also relaxed the states that are stable or nearly so in a larger supercell, of 114 atoms whose images lie 13.8 Å apart, and corrected them likewise. That changed their energies by −0.02 eV at +1, −0.03 eV at 0 and −0.03 eV at 0 with the electron trapped. In that cell they and the perfect crystal were last relaxed with four k-points in place of one, which by itself changed their energies by up to 0.01 eV, except that a state with a trapped or a widely spread carrier kept one, and takes that change from a state without it. One more state was run in that cell, but at a charge of −1, a carrier that was held in the first cell didn't stay localised there by our test, which can be too strict, so its energy is less sure. The results include those changes, while the structures and the relaxation that follows a capture are the first cell's. Any other charge takes the change of the nearest one that was repeated without a trapped carrier. Counting from the valence-band top, the first cell alone gave (+1/0) at 1.19 eV.", "No negative state was found to be stable in the gap (though the crossing (0/−1) lies only 0.06 eV inside the conduction band).", "At a charge of +1, it has 3 W at 2.57 Å, where S had 3 W at 2.41 Å. At a charge of 0, with one unpaired electron and 53% of the atoms' spin on one W, it has 3 W at 2.59 to 2.81 Å and 2 S at 3.12 Å, where S had 3 W at 2.41 Å and 2 S at 3.17 Å, and lies 0.3 Å off the site.", "The atoms then move, by 2.3 amu^½ Å in mass-weighted distance, and give 0.18 eV to phonons, so the emission peaks at 1.00 eV. By the forces that set off that motion, the phonons' mean energy is 21 meV, and so the Huang–Rhys factor is 8.5. That makes the band 0.14 eV wide at half its height in the cold, and 0.23 eV at 300 K. The two states' parabolas cross 1.4 eV up, which is the classical barrier to capture without light. Any error in HSE06's gap passes into these energies. Stiff modes rule the phonons' mean energy, so the Huang–Rhys factor is a lower bound. In our tests of an earlier version of this method in GaN, emission peaks were 0.15 to 0.9 eV too low, or 4 to 26% of its gap.", "Br₂ is taken as no richer than at 1000 K and 1 bar, and all else is at 0 K.", "The chemical potentials rest on energies at 0 K in r²SCAN+rVV10, by our DFT code, of the elements, the host and any competing phases, each relaxed within its symmetry and searched for lower magnetic states in small cells. Those phases were picked from lists of known and predicted crystals by earlier calculations and learned potentials' estimates, so one may have been missed. Unmeasured cells that seem to be only the host with a little of the guest weren't counted."], "on HSE06": ["Our DFT code then relaxed the perfect cell and five of the defect's structures in HSE06, on the same lattice but without dispersion forces. The perfect cell's atoms moved by up to 0.01 Å, which gained 0.04 eV, and the defect's structures were given the same moves beforehand. The valence-band top and the gap of 1.59 eV are HSE06's by our DFT code for the crystal's own cell, whose atoms were relaxed likewise, but on a k-mesh and with its symmetry kept. That widened the gap by 0.01 eV.", "At each structure's end our DFT code searched for a lower electronic state, with the net spin free. The atoms were held in that search, so it can miss a state that is lower only once they have moved. For the states that count it found none more than 0.03 eV lower.", "With r²SCAN+rVV10, VASP also relaxed the states that are stable or nearly so in a larger supercell, of 114 atoms whose images lie 13.8 Å apart, and corrected them likewise. That changed their energies by −0.02 eV at +1 and −0.03 eV at 0. In that cell they and the perfect crystal were last relaxed with four k-points in place of one, which by itself changed their energies by up to 0.01 eV, except that a state with a trapped or a widely spread carrier kept one, and takes that change from a state without it. One more state was run in that cell, but at a charge of −1, a carrier that was held in the first cell didn't stay localised there by our test, which can be too strict, so its energy is less sure. HSE06 wasn't run in that cell, and its energies at those charges are given the same changes. Any other charge takes the change of the nearest one that was repeated without a trapped carrier. Where its own electron is spread and not trapped, that state takes the change of the one without it.", "At a charge of +1, it has 3 W at 2.57 Å, where S had 3 W at 2.40 Å. At a charge of 0, with one unpaired electron and 52% of the atoms' spin on one W, it has 3 W at 2.59 to 2.84 Å and 2 S at 3.11 Å, where S had 3 W at 2.40 Å and 2 S at 3.17 Å, and lies 0.3 Å off the site. At a charge of −1, it has 3 W at 2.61 to 3.14 Å and 2 S at 3.02 Å, where S had 3 W at 2.40 Å and 2 S at 3.17 Å, and lies 0.5 Å off the site.", "The defect's own relaxation in HSE06 gained 0.00 eV at +1, 0.02 eV at 0 and 0.02 eV at −1.", "The atoms then move, by 2.6 amu^½ Å in mass-weighted distance, and give 0.28 eV to phonons, so the emission peaks at 0.84 eV. By the forces that set off that motion, the phonons' mean energy is 21 meV, and so the Huang–Rhys factor is 13. That makes the band 0.18 eV wide at half its height in the cold, and 0.29 eV at 300 K. The two states' parabolas cross 0.63 eV up, which is the classical barrier to capture without light. Any error in HSE06's gap passes into these energies. Stiff modes rule the phonons' mean energy, so the Huang–Rhys factor is a lower bound. This hybrid's light, as it's calculated here, wasn't checked against measurement.", "The level (0/−1) lies so near the conduction-band bottom that the charge −1 may not be stable."], "on DD-RSH-CAM": ["Our DFT code then relaxed the perfect cell and six of the defect's structures in DD-RSH-CAM, on the same lattice but without dispersion forces. The perfect cell's atoms moved by up to 0.01 Å, which gained 0.03 eV, and the defect's structures were given the same moves beforehand. The valence-band top and the gap of 1.62 eV are DD-RSH-CAM's by our DFT code for the crystal's own cell, whose atoms were relaxed likewise, but on a k-mesh and with its symmetry kept. That widened the gap by 0.01 eV. DD-RSH-CAM's share of exact exchange falls from 100% at short range to 9% at long range, which is the inverse of the crystal's electronic permittivity, and is half way between at 0.3 Å. Where a band edge is made of d levels whose shell isn't full, DD-RSH-CAM's gap can be far too wide: by 1 to 3 eV in the monoxides from MnO to NiO (Liu et al., 2020, J. Phys.: Condens. Matter 32, 015502). In our tests it is 0.7 eV too wide in TiO₂, whose shell is empty, and in LiCoO₂, whose cobalt has no moment, it is 6.5 eV where HSE06 gives 4.2.", "At each structure's end our DFT code searched for a lower electronic state, with the net spin free. The atoms were held in that search, so it can miss a state that is lower only once they have moved. For the states that count it found none more than 0.03 eV lower.", "At a charge of −1 the defect was also relaxed from the structure and spin that it has in HSE06, which gave no clearly lower state that it holds tightly.", "With r²SCAN+rVV10, VASP also relaxed the states that are stable or nearly so in a larger supercell, of 114 atoms whose images lie 13.8 Å apart, and corrected them likewise. That changed their energies by −0.02 eV at +1 and −0.03 eV at 0. In that cell they and the perfect crystal were last relaxed with four k-points in place of one, which by itself changed their energies by up to 0.01 eV, except that a state with a trapped or a widely spread carrier kept one, and takes that change from a state without it. One more state was run in that cell, but at a charge of −1, a carrier that was held in the first cell didn't stay localised there by our test, which can be too strict, so its energy is less sure. DD-RSH-CAM wasn't run in that cell, and its energies at those charges are given the same changes. Any other charge takes the change of the nearest one that was repeated without a trapped carrier. Where its own electron is spread and not trapped, that state takes the change of the one without it.", "No negative state was found to be stable in the gap (though the crossing (0/−1) lies only 0.01 eV inside the conduction band).", "That puts (+1/0) 0.40 eV below HSE06's conduction-band bottom.", "At a charge of +1, it has 3 W at 2.57 Å, where S had 3 W at 2.40 Å. At a charge of 0, with one unpaired electron and 53% of the atoms' spin on one W, it has 3 W at 2.59 to 2.84 Å and 2 S at 3.12 Å, where S had 3 W at 2.40 Å and 2 S at 3.17 Å, and lies 0.3 Å off the site.", "The defect's own relaxation in DD-RSH-CAM gained 0.00 eV at +1, 0.02 eV at 0 and 0.05 eV at −1.", "The atoms then move, by 2.5 amu^½ Å in mass-weighted distance, and give 0.27 eV to phonons, so the emission peaks at 0.88 eV. By the forces that set off that motion, the phonons' mean energy is 21 meV, and so the Huang–Rhys factor is 13. That makes the band 0.18 eV wide at half its height in the cold, and 0.29 eV at 300 K. The two states' parabolas cross 0.71 eV up, which is the classical barrier to capture without light. Any error in DD-RSH-CAM's gap passes into these energies. Stiff modes rule the phonons' mean energy, so the Huang–Rhys factor is a lower bound. This hybrid's light, as it's calculated here, wasn't checked against measurement."]}, "run_times": ["HSE06 single point, with a search for lower states, in our DFT code (54 atoms): 169 s on 8 vCPUs (AMD EPYC).", "HSE06 relaxation, with a search for lower states, in our DFT code (54 atoms): 97 s on 8 vCPUs (AMD EPYC).", "HSE06 band edges of the host in our DFT code (6 atoms): 5 s on 16 vCPUs (AMD EPYC).", "HSE06 relaxation of the host's own cell in our DFT code (6 atoms): 15 s on 8 vCPUs (AMD EPYC).", "HSE06 band edges of the host in our DFT code (6 atoms): 19 s on 8 vCPUs (AMD EPYC).", "HSE06 relaxation, with a search for lower states, in our DFT code, 5 runs (54 atoms): 12 to 24 s each on one H200.", "DD-RSH-CAM single point, with a search for lower states, in our DFT code (54 atoms): 373 s on 8 vCPUs (AMD EPYC).", "DD-RSH-CAM relaxation, with a search for lower states, in our DFT code (54 atoms): 121 s on 8 vCPUs (AMD EPYC).", "DD-RSH-CAM band edges of the host in our DFT code (6 atoms): 8 s on 16 vCPUs (AMD EPYC).", "DD-RSH-CAM relaxation of the host's own cell in our DFT code (6 atoms): 13 s on 8 vCPUs (AMD EPYC).", "DD-RSH-CAM band edges of the host in our DFT code (6 atoms): 12 s on 8 vCPUs (AMD EPYC).", "DD-RSH-CAM relaxation, with a search for lower states, in our DFT code, 6 runs (54 atoms): 22 to 40 s each on one H200.", "HSE06 single point, with a search for lower states, in our DFT code (54 atoms): 11 s on one H200.", "DD-RSH-CAM single point, with a search for lower states, in our DFT code (54 atoms): 15 s on one H200.", "HSE06 single point of a reference in our DFT code, 2 runs (4 to 32 atoms): 21 to 120 s each on 8 vCPUs (Intel Xeon).", "r²SCAN+rVV10 single point, with a search for lower states, in our DFT code, 3 runs (54 atoms): 24 to 127 s each on 8 vCPUs (AMD EPYC, Intel Xeon).", "r²SCAN+rVV10 single point of a reference in our DFT code, 2 runs (4 to 32 atoms): 5 to 7 s each on 8 vCPUs (AMD EPYC, Intel Xeon).", "G₀W₀ of the host in our DFT code (6 atoms): 26 s on 16 vCPUs (Intel Xeon).", "G₀W₀ of a doped supercell in our DFT code (54 atoms): 127 s on 16 vCPUs (Intel Xeon)."]}